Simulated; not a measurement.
{"formula": "C4H4O2", "space_group": "P2_1", "property": "refractive index and optical absorption", "method": {"name": "r²SCAN+rVV10 by independent particles, moved to HSE06's gap, without excitons, local fields, phonons or spin–orbit coupling", "program": "dft", "known_error": "In our tests on three crystals of molecules or rare-gas atoms the refractive index was 6 to 9% too high, partly because their relaxed cells are denser than the measured ones."}, "notes": ["Local fields, which are strong in a molecule or a molecular ion, would lower the index most along its bonds, and can halve the birefringence, though they hardly changed a carbonate's.", "The onsets rest on HSE06's gap, which is too narrow in such crystals, and leave out excitons, which lower a real edge and so take back much of that error, or reverse it. In our two tests, that gap lay 0.3 and 0.4 eV above the measured edge of absorption.", "Coordinates of k are in the reciprocal axes of the conventional cell.", "The remaining notes are on the crystal's structure and ground state.", "In a crystal of molecules, the gap in r²SCAN+rVV10 was typically 35 to 45% narrower than by G₀W₀ in our tests."], "caution": "The crystal's structure or ground state is in some doubt; see the notes after the results.", "structure": {"cell": {"a": 3.669, "b": 6.977, "c": 7.651, "beta": 102.18}, "sites": [["C", "2a", 0.057, 0, 0.4171], ["C", "2a", 0.1621, 0.1533, 0.312], ["C", "2a", 0.2522, 0.2824, 0.2249], ["C", "2a", 0.3588, 0.431, 0.1175], ["H", "2a", -0.0551, 0.0551, 0.5286], ["H", "2a", 0.1526, 0.4099, 0.6671], ["H", "2a", 0.298, 0.9101, 0.4721], ["H", "2a", 0.4137, 0.7039, 0.1016], ["O", "2a", 0.3289, 0.6047, 0.1806], ["O", "2a", 0.4706, 0.4009, 0.9794]], "relaxed_in": "r²SCAN+rVV10", "starting_structure": "a measured one from the Crystallography Open Database"}, "values": {"refractive_index_at_long_wavelengths": 1.69, "electronic_permittivity": 2.87, "refractive_index_at_589_nm": 1.73, "refractive_index_at_589_nm_by_polarisation": {"at 35° from a": 1.47, "along b": 1.83, "at 23° from c": 1.85}, "birefringence_at_long_wavelengths": 0.345, "birefringence_at_589_nm": 0.376, "abbe_number": 31, "onset_of_direct_absorption_at_1_per_μm_eV": 5.32, "onset_above_band_gap_eV": 0.38, "onset_of_direct_absorption_at_10_per_μm_eV": 5.49, "direct_absorption_at_589_nm_per_μm": 0, "efficiency_of_an_ideal_solar_cell_0.5_μm_thick_by_direct_absorption_percent": 0.0}, "ground_state": {"method": "r²SCAN+rVV10", "program": "dft", "energy_above_hull_meV_per_atom": 358, "magnetic_order": "none"}, "notes_on_the_results": {"notes": ["Every transition is moved up by 1.06 eV, which makes the least direct gap 4.94 eV, as in HSE06. That is also its band gap.", "The transition across r²SCAN+rVV10's least direct gap, at the zone-boundary point k = (0, 0, 0.5), is weak: its Kane energy 2|p|²/m is 0.01 eV, as a mean over polarisations. The first transition at that point whose mean Kane energy is 1 eV or more lies 0.54 eV higher.", "Direct absorption that is under 1 per μm, but can still matter in a thick piece, begins at the least direct gap of 4.94 eV.", "Some polarisation reaches 1 per μm at 5.26 eV, and at 5.48 eV all of them do, a spread of 0.21 eV. The first polarisation lies at 33° from c and the last at 50° from a, 85° apart.", "Up to 12 eV, the mean ε₂, smoothed by 0.1 eV, has peaks of 5.0 at 6.0 eV, 2.8 at 7.4 eV, 5.6 at 7.9 eV and 1.6 at 11.1 eV.", "The remaining notes are on the crystal's structure and ground state.", "Its volume ends 10% smaller than in the measured structure from which it began. The calculation leaves out thermal and zero-point expansion.", "Another structure of this formula, in space group P2_12_12_1, made of separate C₆H₆O₃ molecules, lies 154 meV per atom below the crystal."]}, "run_times": {"this_property": ["HSE06 single point with band energies (20 atoms, 36 k-points, bands at 6 k-points): 18 s on 16 vCPUs (Intel Xeon).", "r²SCAN+rVV10 single point with independent-particle optics (20 atoms, 90 k-points, 45-point k-mesh for the optics, 80 bands, k·p interpolation between the k-points): 51 s on 4 vCPUs (Intel Xeon).", "r²SCAN+rVV10 single point with independent-particle optics (20 atoms, 90 k-points, 1 k-point for the optics, 31 empty bands): 45 s on 4 vCPUs (Intel Xeon).", "Together these used 11 vCPU-minutes."]}}